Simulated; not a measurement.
{"material": "amorphous SiO₂/largely crystalline HfO₂ with an oxide layer of 50% In and 50% Sn", "family": "dipole layers between amorphous silica and largely crystalline hafnia", "design": {"dopant": "Sn", "codopant": "In", "share": 50}, "added_cations_1e14_per_cm2": {"In": 3.63, "Sn": 3.63}, "method": "Learned potentials made this structure. NEP89 quenched the two films, and PET-MAD relaxed them, and then, with every mass set to 25 u, melted the middle of the stack at 5000 K, held it at 3200 K for 4.5 ps, cooled it to 1400 K in 9 ps and then to 100 K, and relaxed it. r²SCAN at 500 eV (PAW, Γ point, dipole correction) then relaxed it for up to 12 steps, towards 0.12 eV/Å. Atoms tagged 0 stayed where the potentials put them, and those tagged 2 moved as one body. The undoped stacks' and crystalline oxides' values were calculated beforehand in the DFT code, with the same PAW files. A threshold shift is the vacuum step of a blank, which is the same stack with a layer of HfO₂, less this stack's.", "check_against_measurements": "This method missed its check: for six elements, differences between mean shifts were 0.32 V off, where 0.25 was allowed and predicting no change gives 0.44. That supports a large change's direction, and not its size. The other quantities are unchecked. No measured shift was compared for In. No measured shift was compared for Sn.", "limits": "There is no silicon channel, gate metal or fixed charge, and the layer was put at the interface by hand. The potentials have no explicit long-range electrostatics. PET-MAD's energies favour large dipoles more than r²SCAN's do, so it probably exaggerates differences between layers. The slab's free faces can set its gap. The melt's height is fixed by an assumed volume for each oxide, which the added thickness mostly repeats.", "note": "This is one small glass. Its step scatters from glass to glass by 0.6 to 1.2 V, depending on the layer, so only the mean of many is a prediction. A state's shares are as the DFT code divides it among the atoms, and another division would give other shares.", "zero_of_the_shifts": "The blank only adds HfO₂ to HfO₂, which should shift nothing, yet its vacuum step lies 0.26 ± 0.05 V from that of the stack with no layer, for an unknown cause. So the zero of these shifts is unsure by about that much, and those from the blank were mostly more negative than the measured ones. This layer's mean shift is negative from the blank and positive from the stack with no layer, so the calculation doesn't show which way it moves a threshold.", "threshold_shift_of_all_cells_V": {"mean": -0.106, "standard_error": 0.069, "cells": 125, "mean_from_the_stack_with_no_layer": 0.149}, "r2SCAN": {"vacuum_step_hafnia_less_silica_eV": -0.812, "slab_gap_eV": 2.446, "highest_filled_state_shares": {"O": 0.96, "Si": 0.0, "Hf": 0.03, "Sn": 0.0, "In": 0.01}, "lowest_empty_state_shares": {"O": 0.58, "Si": 0.05, "Hf": 0.02, "Sn": 0.24, "In": 0.1}, "threshold_shift_V": -1.187, "largest_force_left_eV_per_angstrom": 0.083, "dopants": {"In": {"effective_coordination_number": 4.79, "oxygen_bond_angstrom": 2.117, "share_of_its_oxygens_on_Si": 0.33, "share_of_its_oxygens_on_Hf": 0.72}, "Sn": {"effective_coordination_number": 4.64, "oxygen_bond_angstrom": 2.011, "share_of_its_oxygens_on_Si": 0.44, "share_of_its_oxygens_on_Hf": 0.56}}, "Si_O_Si_bridges": 41, "oxygens_on_one_Si": 14, "O_O_bonds": 0}, "HSE06_on_that_structure": {"vacuum_step_hafnia_less_silica_eV": -0.852, "slab_gap_eV": 3.482}, "structure_from_the_learned_potentials": {"cell_angstrom": [10.5, 10.5, 29.0], "elements": "O O O O Si O O Si O O O Si O O Si O O Si O O O O O O O O O O Si O Si O Si O O Si O Si O O O O Si O Si O O Si O O Si Si Si O O Si O O O O O Si Si O Si Si O Si Si Si O O O O O O O O O O O Hf Hf O Hf Hf O O O O O O O O O O O O O Hf O Hf O Hf O O O Hf O O O O Hf O O O O O Hf O Hf O Hf Hf Hf Hf Hf Hf Hf Hf O O O Hf Hf O O Hf O O O Hf O Hf O O Sn O O O O Sn O Sn O O In O Sn O O In O O In In", "tags": "1011110101001111001100110100100110001000100101010101011100000001010010011121111122212121112221212222221212111222111122121121111121221222222211121111111111111111111111", "positions_angstrom": [[1.176, 1.977, 9.891], [8.316, 8.392, 5.488], [3.312, 7.586, 8.94], [2.216, 0.964, 12.415], [0.325, 3.009, 10.788], [0.094, 9.702, 17.328], [6.318, 6.711, 5.309], [1.771, 4.709, 12.78], [1.421, 1.264, 5.563], [5.954, 1.866, 10.171], [6.534, 1.057, 5.988], [5.37, 5.598, 6.001], [4.567, 10.4, 12.816], [3.889, 5.378, 9.929], [7.111, 8.665, 11.043], [10.188, 2.312, 12.104], [9.181, 1.003, 5.629], [1.27, 0.757, 8.86], [7.55, 9.192, 12.53], [7.191, 1.875, 12.515], [0.269, 9.429, 5.764], [5.67, 9.144, 5.796], [6.766, 7.063, 11.309], [5.974, 9.628, 10.411], [2.613, 5.385, 7.604], [8.471, 6.025, 12.978], [7.86, 4.992, 8.165], [8.038, 2.604, 7.346], [4.382, 3.783, 13.738], [3.978, 0.631, 5.764], [2.709, 4.539, 6.22], [8.89, 5.953, 10.29], [3.35, 10.481, 11.849], [3.137, 3.019, 6.517], [5.168, 0.045, 8.061], [8.206, 8.943, 8.388], [1.139, 9.838, 9.585], [0.126, 0.5, 6.146], [1.202, 4.577, 5.627], [2.591, 0.856, 7.933], [1.372, 4.189, 11.298], [9.595, 8.329, 7.809], [6.825, 8.054, 6.07], [7.052, 4.291, 11.308], [2.78, 1.459, 6.432], [3.774, 0.44, 10.333], [8.992, 4.563, 5.826], [7.778, 5.747, 11.454], [10.44, 6.802, 5.835], [4.943, 3.194, 12.349], [10.389, 5.257, 6.308], [0.962, 8.978, 10.928], [3.793, 6.082, 8.444], [10.4, 9.655, 11.891], [9.654, 3.61, 9.849], [6.324, 2.793, 11.533], [3.939, 5.173, 5.332], [8.042, 10.459, 7.822], [7.034, 8.044, 7.699], [0.086, 0.824, 7.759], [4.993, 6.322, 7.401], [9.786, 8.22, 6.194], [7.77, 4.099, 6.815], [8.315, 8.806, 9.979], [9.235, 4.966, 9.035], [5.253, 0.425, 9.671], [6.305, 4.276, 6.157], [5.329, 0.082, 6.438], [9.855, 6.046, 14.067], [7.97, 1.132, 6.711], [10.423, 5.112, 7.943], [2.574, 8.963, 11.596], [1.77, 4.857, 18.45], [9.228, 5.223, 18.089], [5.563, 6.978, 23.637], [6.909, 0.893, 18.101], [4.328, 3.548, 20.101], [6.926, 3.415, 19.571], [4.568, 2.059, 18.031], [1.652, 10.121, 19.481], [8.326, 1.727, 21.875], [1.606, 8.724, 23.263], [4.192, 10.475, 22.164], [4.851, 5.317, 14.127], [9.439, 3.477, 22.164], [5.648, 5.102, 16.16], [5.604, 5.222, 21.681], [4.33, 4.816, 17.758], [3.577, 8.692, 17.908], [8.824, 8.541, 15.7], [8.005, 6.973, 23.689], [2.753, 10.475, 23.688], [3.076, 5.225, 21.876], [4.933, 3.069, 15.12], [0.312, 6.977, 23.635], [4.254, 6.8, 16.25], [5.563, 3.474, 23.639], [0.355, 8.723, 21.678], [2.753, 3.474, 23.691], [1.605, 5.224, 23.263], [8.004, 10.474, 23.687], [6.858, 8.724, 23.264], [1.424, 7.167, 19.406], [1.606, 1.722, 23.263], [9.553, 6.977, 20.145], [0.354, 5.225, 21.677], [9.482, 10.401, 20.035], [8.279, 6.835, 17.064], [6.766, 8.734, 17.19], [3.076, 1.726, 21.875], [8.328, 8.724, 21.874], [8.325, 5.226, 21.873], [2.809, 6.782, 17.973], [4.229, 6.623, 19.82], [7.103, 0.449, 15.424], [5.549, 8.466, 14.399], [8.004, 3.476, 23.691], [5.604, 1.717, 21.681], [0.077, 8.75, 19.411], [0.353, 1.716, 21.679], [5.557, 5.259, 19.539], [4.466, 0.25, 19.943], [6.856, 1.723, 23.265], [3.224, 0.114, 18.396], [5.857, 1.65, 16.422], [5.045, 8.758, 16.387], [0.157, 5.448, 19.578], [0.647, 8.682, 15.49], [4.19, 3.476, 22.167], [8.529, 10.04, 17.171], [2.753, 6.974, 23.689], [5.604, 8.722, 21.681], [1.968, 1.855, 18.281], [9.442, 10.476, 22.162], [6.856, 5.224, 23.265], [3.076, 8.725, 21.874], [0.313, 3.477, 23.633], [4.191, 6.977, 22.164], [5.563, 10.476, 23.637], [0.312, 10.475, 23.635], [9.375, 1.691, 17.711], [3.105, 3.424, 18.559], [6.916, 6.436, 15.533], [9.442, 6.975, 22.162], [10.434, 7.53, 13.915], [6.928, 3.477, 16.74], [5.861, 1.689, 19.638], [1.373, 7.219, 16.713], [0.411, 4.921, 13.604], [0.084, 0.093, 14.771], [2.646, 6.126, 12.578], [0.368, 0.71, 13.0], [4.407, 0.168, 16.455], [2.736, 6.868, 10.688], [6.644, 5.92, 17.999], [8.863, 8.344, 18.289], [0.233, 1.429, 19.4], [0.83, 7.393, 10.667], [8.435, 3.364, 18.192], [9.334, 5.825, 15.55], [2.754, 3.761, 13.648], [7.586, 7.827, 14.129], [9.861, 3.449, 19.888], [2.487, 8.704, 14.688], [3.733, 7.217, 14.155], [6.431, 0.237, 13.449]]}, "structure_after_r2SCAN": {"cell_angstrom": [10.5, 10.5, 29.0], "elements": "O O O O Si O O Si O O O Si O O Si O O Si O O O O O O O O O O Si O Si O Si O O Si O Si O O O O Si O Si O O Si O O Si Si Si O O Si O O O O O Si Si O Si Si O Si Si Si O O O O O O O O O O O Hf Hf O Hf Hf O O O O O O O O O O O O O Hf O Hf O Hf O O O Hf O O O O Hf O O O O O Hf O Hf O Hf Hf Hf Hf Hf Hf Hf Hf O O O Hf Hf O O Hf O O O Hf O Hf O O Sn O O O O Sn O Sn O O In O Sn O O In O O In In", "tags": "1011110101001111001100110100100110001000100101010101011100000001010010011121111122212121112221212222221212111222111122121121111121221222222211121111111111111111111111", "positions_angstrom": [[1.146, 1.986, 9.861], [8.316, 8.392, 5.488], [3.301, 7.577, 8.94], [2.162, 0.858, 12.428], [0.166, 2.939, 10.695], [-0.442, 9.483, 17.238], [6.318, 6.711, 5.309], [1.419, 4.62, 12.65], [1.421, 1.264, 5.563], [5.819, 1.911, 10.073], [6.534, 1.057, 5.988], [5.37, 5.598, 6.001], [4.558, 10.422, 12.829], [3.849, 5.369, 9.932], [7.038, 8.67, 10.997], [10.111, 2.218, 12.03], [9.181, 1.003, 5.629], [1.27, 0.757, 8.86], [7.36, 9.107, 12.539], [7.118, 2.026, 12.376], [0.269, 9.429, 5.764], [5.67, 9.144, 5.796], [6.642, 7.075, 11.117], [5.947, 9.686, 10.394], [2.613, 5.385, 7.604], [8.2, 6.034, 12.894], [7.86, 4.992, 8.165], [8.038, 2.604, 7.346], [4.008, 3.596, 13.579], [3.978, 0.631, 5.764], [2.709, 4.539, 6.22], [8.872, 5.915, 10.308], [3.319, 10.412, 11.86], [3.137, 3.019, 6.517], [5.168, 0.045, 8.061], [8.206, 8.943, 8.388], [1.154, 9.846, 9.591], [0.126, 0.5, 6.146], [1.202, 4.577, 5.627], [2.591, 0.856, 7.933], [1.093, 4.224, 11.128], [9.595, 8.329, 7.809], [6.825, 8.054, 6.07], [6.828, 4.357, 11.156], [2.78, 1.459, 6.432], [3.711, 0.38, 10.341], [8.992, 4.563, 5.826], [7.628, 5.762, 11.345], [10.44, 6.802, 5.835], [4.732, 3.131, 12.217], [10.389, 5.257, 6.308], [0.922, 8.963, 10.905], [3.793, 6.082, 8.444], [10.348, 9.627, 11.859], [9.498, 3.518, 9.75], [6.147, 2.862, 11.411], [3.939, 5.173, 5.332], [8.042, 10.459, 7.822], [7.034, 8.044, 7.699], [0.086, 0.824, 7.759], [4.993, 6.322, 7.401], [9.786, 8.22, 6.194], [7.77, 4.099, 6.815], [8.286, 8.83, 9.984], [9.235, 4.966, 9.035], [5.176, 0.436, 9.651], [6.305, 4.276, 6.157], [5.329, 0.082, 6.438], [9.563, 6.0, 13.975], [7.97, 1.132, 6.711], [10.423, 5.112, 7.943], [2.534, 8.882, 11.612], [1.233, 4.635, 18.358], [8.692, 4.949, 17.906], [4.937, 6.728, 23.483], [6.343, 0.637, 17.98], [3.697, 3.322, 19.953], [6.321, 3.168, 19.431], [4.035, 1.834, 17.906], [1.074, 9.886, 19.375], [7.699, 1.477, 21.72], [0.979, 8.474, 23.109], [3.566, 10.225, 22.01], [4.386, 5.113, 14.05], [8.813, 3.227, 22.01], [5.152, 4.887, 16.056], [4.978, 4.972, 21.527], [3.808, 4.555, 17.623], [3.036, 8.475, 17.793], [8.384, 8.405, 15.502], [7.379, 6.723, 23.535], [2.127, 10.225, 23.534], [2.45, 4.975, 21.722], [4.472, 2.81, 14.94], [-0.314, 6.727, 23.481], [3.745, 6.547, 16.181], [4.937, 3.224, 23.485], [-0.271, 8.473, 21.524], [2.127, 3.224, 23.537], [0.979, 4.974, 23.109], [7.378, 10.224, 23.533], [6.231, 8.474, 23.11], [0.828, 6.943, 19.261], [0.98, 1.473, 23.109], [8.946, 6.722, 19.974], [-0.272, 4.975, 21.523], [8.87, 10.166, 19.876], [7.788, 6.587, 16.92], [6.193, 8.563, 16.825], [2.45, 1.476, 21.721], [7.701, 8.474, 21.72], [7.699, 4.976, 21.719], [2.29, 6.552, 17.898], [3.654, 6.377, 19.674], [6.725, 0.365, 15.322], [4.964, 8.124, 14.211], [7.378, 3.226, 23.537], [4.977, 1.467, 21.527], [-0.524, 8.515, 19.282], [-0.273, 1.466, 21.525], [4.987, 5.007, 19.396], [3.884, -0.001, 19.804], [6.23, 1.473, 23.111], [2.631, -0.131, 18.282], [5.306, 1.422, 16.285], [4.384, 8.586, 16.163], [-0.414, 5.215, 19.436], [0.27, 8.551, 15.46], [3.564, 3.226, 22.013], [7.954, 9.828, 17.02], [2.127, 6.724, 23.535], [4.978, 8.473, 21.527], [1.396, 1.616, 18.136], [8.816, 10.226, 22.008], [6.23, 4.975, 23.111], [2.45, 8.475, 21.72], [-0.313, 3.227, 23.479], [3.565, 6.727, 22.01], [4.937, 10.226, 23.483], [-0.314, 10.225, 23.481], [8.803, 1.45, 17.569], [2.543, 3.183, 18.374], [6.502, 6.116, 15.377], [8.816, 6.726, 22.008], [10.316, 7.401, 13.832], [6.388, 3.238, 16.634], [5.291, 1.422, 19.504], [0.896, 7.002, 16.588], [0.076, 4.816, 13.492], [-0.116, 0.027, 14.729], [2.305, 6.023, 12.476], [0.313, 0.662, 13.002], [3.85, 0.001, 16.315], [2.626, 6.825, 10.636], [6.118, 5.695, 17.871], [8.259, 8.12, 18.123], [-0.345, 1.181, 19.256], [0.753, 7.403, 10.55], [7.86, 3.11, 18.076], [8.991, 5.759, 15.428], [2.383, 3.57, 13.409], [6.989, 7.676, 14.09], [9.243, 3.209, 19.743], [2.245, 8.631, 14.87], [3.181, 6.98, 14.116], [6.465, 0.366, 13.279]]}, "run_times": ["melt and quench of 2 cells with the learned potential PET-MAD, 64 runs (166 atoms): 2,500 to 6,075 s each on 4 vCPUs (AMD EPYC, Intel Xeon).", "r²SCAN relaxation, 127 runs (166 atoms): 131 to 1,155 s each on 16 vCPUs (AMD EPYC, Intel Xeon).", "HSE06 single point, 4 runs (166 atoms): 437 to 1,219 s each on 16 vCPUs (AMD EPYC, Intel Xeon)."]}